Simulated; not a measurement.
{"formula": "HfPdAs", "space_group": "P-62m", "property": "optical response and colour of a metal", "method": {"name": "r²SCAN", "program": "dft", "known_error": "In our tests on 21 metals, its reflectance near 633 nm missed the measured one by 4 percentage points in the median, but by 19 to 28 in copper, TiN and AuAl₂, and in an earlier test by 38 in VN."}, "notes": ["The spectrum is that of independent particles, without local fields or spin–orbit coupling. The free electrons' damping isn't calculated, but taken as 0.1 eV. The transitions between bands are smeared by 0.1 eV, and their lifetimes, which would smooth peaks and dips, are left out.", "A reflectance is a flat surface's at normal incidence, and the colour is that of its mirror reflection in daylight. They and ε are means over polarisations. The film is free-standing and has that mean ε, and the sunlight is AM1.5G. The sphere is far smaller than the wavelength, and a value for a range is a mean over photon energy.", "The lowest plasmon is taken as the first energy at which ε₁ rises through zero with an ε₂ under 2, or under 5 if that zero is sharp. The strongest peak of energy loss can lie far higher. Over 8 eV ε₁ often grazes zero, so the plasmon can be many eV wide, and another zero could have counted. Its energy hasn't been tested against measurement."], "caution": "The crystal's structure or ground state is in some doubt; see the notes after the results.", "structure": {"cell": {"a": 6.697, "c": 3.934}, "sites": [["Hf", "3f", 0.4027, 0, 0], ["Pd", "3g", 0.7342, 0, 0.5], ["As", "1a", 0, 0, 0], ["As", "2d", "1/3", "2/3", 0.5]], "relaxed_in": "r²SCAN", "starting_structure": "a calculated one from the Materials Cloud three-dimensional crystals database, as copied in the data set Massive Atomic Diversity"}, "values": {"unscreened_plasma_energy_of_free_electrons_eV": 2.73, "least_unscreened_plasma_energy_over_polarisations_eV": 2.48, "polarisation_of_plasmon_and_onset": "along c", "lowest_plasmon_eV": 18.99, "interband_onset_eV": null, "reflectance_percent": {"450 nm": 43, "550 nm": 44, "633 nm": 45, "650 nm": 45}, "permittivity_at_633_nm": {"ε1": 5.8, "ε2": 15}, "interband_ε2": {"0.5 eV": 64, "0.75 eV": 24, "1 eV": 19, "1.25 eV": 21, "1.5 eV": 23, "2 eV": 15, "3 eV": 15, "5 eV": 10}, "colour_CIELAB": {"L*": 72, "a*": -1, "b*": 1, "C*": 1}, "sunlight_absorbed_by_an_opaque_piece_percent": 50, "daylight_through_a_10_nm_film_percent": 28, "width_of_hyperbolic_range_eV": 0.0, "absorption_of_a_small_sphere_in_water_um2_per_um3": {"400 to 700 nm": 13, "700 to 1350 nm": 5.9}, "mean_interband_ε2_from_800_to_2500_nm": 26}, "ground_state": {"method": "r²SCAN", "program": "dft", "energy_above_hull_meV_per_atom": 111, "magnetic_order": "none"}, "notes_on_the_results": {"notes": ["The free electrons' plasma energy is 2.73 eV (2.5 across c and 3.2 along c). The plasmon is given for light polarised along c, where the crystal conducts best. That polarisation's ε₁ first rises through zero at 0.97 eV, but with an ε₂ of 15 that is too damped to count as a plasmon. The lowest zero that is sharp, or has little loss, is the plasmon at 18.99 eV.", "For light polarised along c, the ε₂ of the transitions between bands is already over 1 at 0.3 eV, the lowest energy that is looked at, so no onset is given. A clear window, in which it stays under 1 just above the plasmon, is looked for only where the plasmon lies under 5 eV.", "At 633 nm, depending on the polarisation, it reflects 46% across c and 43% along c, a contrast of 3 points.", "The absorption of a small sphere of it in water has no strong, clear peak between 0.5 and 5 eV, but rises to 44 μm² per μm³ by 5 eV. The sphere's plasmon needs ε₁ near −3.5 and a small ε₂.", "From 5.09 eV to 5.89 eV, ε₁ is negative for one polarisation and positive for another, and that is the widest of several such stretches. But to count as hyperbolic it has to be larger in size than ε₂ in both, and no such range is 0.05 eV wide. Within that stretch it comes nearest at 5.56 eV, where ε is −0.60 + 8.4i across c and 1.8 + 8.1i along c.", "The remaining notes are on the crystal's structure and ground state.", "Another structure of this formula, one built by analogy with a form of HfNiAs, in space group Pnma, lies 14 meV per atom below the crystal."]}, "run_times": {"this_property": ["r²SCAN single point with independent-particle optics (9 atoms, 539 k-points, 76 empty bands): 42 min on 4 vCPUs (AMD EPYC)."]}}